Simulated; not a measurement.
{"formula": "Ba3Sn2MoO9", "space_group": "C2/m", "property": "phonon spectrum", "method": {"name": "harmonic phonons by finite displacements in r²SCAN+U", "program": "The DFT code for the forces and phonopy 4.13 for the interpolation, with our own scripts for the force constants and sums", "known_error": "In our tests of r²SCAN on magnetic insulators, mostly with a U, the highest optical frequency at Γ, without any longitudinal shift, was typically 1% from the measured one and at worst 35% (17 crystals), and the entropy, which lacks the spins' part, up to 22% too low (4)."}, "notes": ["The force constants are from frozen waves at 6 distinct wavevectors, on a superlattice that is at least 11 Å across.", "The LO–TO splitting is from Born charges and ε∞ found by perturbation theory with PBEsol+U, on the crystal as relaxed in PBEsol+U, with a U of 4.38 eV on Mo, so the longitudinal modes and the highest frequency are less sure than the rest.", "The sums over the modes are given whether or not the crystal survives to each temperature, and leave out anharmonicity, thermal expansion and the spins' part.", "An instability between the calculated wavevectors could be missed, as could a weak one to a uniform strain.", "The Debye temperature is that of a Debye spectrum with the same mean frequency, and can lie far from the usual one, which rests on the sound waves.", "The dispersion's lines are in the reciprocal axes of the conventional cell, and run from Γ up to the wave that doubles the primitive cell. A point with * is interpolated, which is least sure for the lowest branches, and can make a real mode imaginary. At ζ = 0 the longitudinal modes have their shift for that direction.", "Wavevectors q are in the reciprocal axes of the conventional cell.", "The values leave out spin–orbit coupling.", "The remaining notes are on the crystal's structure and ground state.", "The gap in r²SCAN+U may be too narrow, but a U on Mo or W can also open a gap in a crystal that is really a metal.", "r²SCAN+U can choose the wrong magnetic order, or give one to a crystal that really has none.", "With a U, an order of the d orbitals can distort a crystal far more than it really does."], "caution": "Some of these results are doubtful; see the notes after them.", "values": {"has_imaginary_modes": false, "highest_frequency_cm-1": 775, "optical_frequencies_at_gamma_cm-1": [102, 105, 106, 107, 109, 109, 131, 132, 135, 147, 148, 152, 153, 158, 164, 235, 241, 242, 243, 248, 250, 255, 258, 259, 267, 276, 289, 295, 325, 332, 337, 381, 394, 468, 478, 557, 583, 594, 595, 607, 754, 773], "frequencies_at_zone_boundary_cm-1": {"q = (0, 0, 1/2)": [73, 74, 75, 76, 89, 90, 97, 110, 111, 117, 117, 119, 154, 155, 155, 157, 159, 167, 212, 218, 243, 251, 252, 259, 262, 278, 281, 282, 286, 292, 305, 327, 329, 372, 401, 407, 512, 516, 524, 529, 612, 617, 728, 738, 775], "q = (1, 0, 0)": [87, 88, 89, 95, 96, 104, 105, 108, 113, 127, 153, 163, 173, 174, 178, 189, 191, 196, 207, 225, 225, 237, 247, 248, 250, 270, 274, 289, 304, 305, 306, 325, 328, 394, 401, 419, 497, 515, 519, 579, 610, 613, 719, 741, 762], "q = (1/2, 1/2, 0)": [88, 90, 92, 92, 95, 104, 105, 110, 113, 127, 156, 159, 160, 173, 178, 197, 198, 203, 206, 224, 235, 243, 251, 263, 270, 272, 278, 287, 301, 308, 319, 332, 342, 379, 404, 410, 499, 516, 523, 596, 596, 614, 735, 737, 754], "q = (1, 0, 1/2)": [90, 91, 97, 97, 99, 103, 107, 111, 132, 133, 144, 158, 168, 168, 171, 181, 194, 213, 213, 222, 226, 231, 252, 261, 261, 263, 269, 277, 278, 303, 317, 318, 322, 396, 415, 416, 479, 519, 557, 592, 594, 607, 687, 750, 765], "q = (1/2, 1/2, 1/2)": [92, 94, 97, 98, 98, 100, 107, 108, 127, 138, 143, 158, 162, 169, 177, 190, 197, 208, 216, 228, 229, 258, 262, 266, 268, 271, 273, 276, 283, 298, 322, 332, 332, 382, 397, 417, 471, 510, 582, 583, 598, 611, 712, 739, 758]}, "dispersion_cm-1": {"(ζ, 0, 0)": {"ζ = 0": [0, 0, 0, 103, 105, 106, 107, 109, 109, 131, 133, 147, 148, 148, 152, 156, 158, 164, 235, 241, 242, 243, 248, 251, 258, 259, 267, 276, 280, 295, 325, 332, 335, 377, 382, 394, 478, 483, 557, 588, 594, 607, 695, 754, 773], "ζ = 1/2*": [53, 57, 93, 96, 100, 103, 107, 108, 110, 134, 138, 138, 158, 163, 173, 174, 182, 186, 213, 229, 232, 244, 247, 251, 255, 268, 269, 271, 283, 308, 321, 328, 341, 381, 390, 409, 488, 504, 547, 552, 609, 620, 703, 752, 767], "ζ = 1": [87, 88, 89, 95, 96, 104, 105, 108, 113, 127, 153, 163, 173, 174, 178, 189, 191, 196, 207, 225, 225, 237, 247, 248, 250, 270, 274, 289, 304, 305, 306, 325, 328, 394, 401, 419, 497, 515, 519, 579, 610, 613, 719, 741, 762]}, "(0, ζ, 0)": {"ζ = 0": [0, 0, 0, 102, 105, 106, 107, 109, 109, 132, 135, 142, 148, 148, 153, 154, 158, 164, 238, 241, 242, 243, 250, 255, 258, 259, 267, 274, 289, 295, 325, 332, 337, 381, 385, 394, 468, 505, 557, 583, 594, 595, 710, 754, 773], "ζ = 1/2*": [83, 85, 91, 96, 100, 100, 109, 110, 117, 143, 152, 153, 157, 161, 174, 191, 208, 208, 216, 222, 228, 242, 257, 265, 266, 278, 283, 286, 300, 304, 322, 328, 337, 387, 396, 411, 486, 517, 562, 581, 590, 606, 735, 741, 753], "ζ = 1": [87, 88, 89, 95, 96, 104, 105, 108, 113, 127, 153, 163, 173, 174, 178, 189, 191, 196, 207, 225, 225, 237, 247, 248, 250, 270, 274, 289, 304, 305, 306, 325, 328, 394, 401, 419, 497, 515, 519, 579, 610, 613, 719, 741, 762]}, "(0, 0, ζ)": {"ζ = 0": [0, 0, 0, 103, 105, 106, 107, 109, 109, 131, 134, 147, 148, 148, 152, 153, 158, 164, 235, 241, 242, 243, 248, 255, 258, 259, 264, 276, 287, 295, 325, 332, 337, 380, 386, 394, 469, 478, 557, 590, 594, 607, 704, 754, 773], "ζ = 1/4*": [43, 43, 72, 94, 95, 104, 109, 113, 114, 115, 120, 121, 138, 140, 146, 168, 168, 186, 211, 231, 242, 249, 251, 254, 257, 263, 280, 282, 289, 292, 313, 331, 334, 373, 393, 404, 485, 490, 545, 562, 610, 611, 713, 749, 774], "ζ = 1/2": [73, 74, 75, 76, 89, 90, 97, 110, 111, 117, 117, 119, 154, 155, 155, 157, 159, 167, 212, 218, 243, 251, 252, 259, 262, 278, 281, 282, 286, 292, 305, 327, 329, 372, 401, 407, 512, 516, 524, 529, 612, 617, 728, 738, 775]}}, "density_of_states": {"bin_width_cm-1": 40, "percent_of_modes": [0, 2, 18, 9, 10, 8, 14, 9, 4, 4, 3, 0, 4, 3, 3, 3, 0, 1, 4, 1]}, "mean_frequency_cm-1": 294, "mean_frequency_by_element_cm-1": {"Ba": 110, "Sn": 220, "Mo": 245, "O": 377}, "debye_temperature_of_the_mean_frequency_K": 563, "widest_gap_cm-1": 66, "branch_groups": [{"branches": 36, "range_cm-1": [0, 419], "kinetic_energy_percent": {"O": 51, "Ba": 25, "Sn": 16}}, {"branches": 6, "range_cm-1": [468, 621], "kinetic_energy_percent": {"O": 97}}, {"branches": 3, "range_cm-1": [687, 775], "kinetic_energy_percent": {"O": 97}}], "zero_point_energy_meV_per_atom": 54.6, "vibrational_free_energy_meV_per_atom": {"50 K": 54, "100 K": 52, "200 K": 40, "298 K": 20, "600 K": -81, "1000 K": -272}, "vibrational_entropy_J_per_K_mol_atoms": {"50 K": 1.6, "100 K": 6.5, "200 K": 16.2, "298 K": 23.8, "600 K": 39.4, "1000 K": 51.7}, "isochoric_heat_capacity_J_per_K_mol_atoms": {"50 K": 4.0, "100 K": 10.4, "200 K": 17.4, "298 K": 20.6, "600 K": 23.6, "1000 K": 24.4}, "isochoric_specific_heat_at_298_K_J_per_g_K": 0.347, "mean_on_site_force_constant_N_per_m": {"Ba": 111, "Sn": 408, "Mo": 400, "O": 167}, "rms_displacement_along_one_axis_at_298_K_Å": {"Ba": 0.074, "Sn": 0.05, "Mo": 0.051, "O": 0.088}, "rms_displacement_along_one_axis_at_0_K_Å": {"Ba": 0.035, "Sn": 0.028, "Mo": 0.029, "O": 0.06}, "rms_displacement_by_axis_at_298_K_Å": {"Ba": {"a": 0.074, "b": 0.074, "c": 0.074}, "Sn": {"a": 0.05, "b": 0.05, "c": 0.05}, "Mo": {"a": 0.05, "b": 0.051, "c": 0.051}, "O": {"a": 0.089, "b": 0.088, "c": 0.088}}}, "structure": {"cell": {"a": 10.138, "b": 5.801, "c": 7.14, "beta": 90.74}, "sites": [["Ba", "2a", 0, 0, 0], ["Ba", "4i", 0.332, 0, 0.6652], ["Sn", "4i", 0.3338, 0, 0.1672], ["Mo", "2c", 0, 0, 0.5], ["O", "2b", 0, 0.5, 0], ["O", "4e", 0.25, 0.25, 0], ["O", "4i", 0.1718, 0, 0.3349], ["O", "8j", 0.0793, 0.2471, 0.6663]], "relaxed_in": "r²SCAN+U (U = 2.7 eV on Mo)", "starting_structure": "a calculated one from the Alexandria database"}, "ground_state": {"method": "r²SCAN+U", "program": "dft", "energy_above_hull_meV_per_atom": 17, "magnetic_order": "antiferromagnetic"}, "notes_on_the_results": {"notes": ["The optical frequencies at Γ are without the shift of the longitudinal modes, which takes none above the highest.", "The zone's boundary is listed only where a wave doubles the cell. The softest mode there has 70% of its kinetic energy on Ba and 21% on Sn, and moves the atoms mostly along b. Ba moves furthest.", "The forces are those of its calculated antiferromagnetic order at 0 K.", "Its d or f orbitals are ordered, and how its modes split depends on which of their states the search found.", "The remaining notes are on the crystal's structure and ground state.", "The crystal's relaxation began in space group P-3m1 with 15 atoms in the primitive cell, and didn't keep that symmetry."]}, "run_times": {"this_property": ["r²SCAN+U single point, 130 runs (spin-polarised): from 23 s (30 atoms, 64 k-points) to 2.0 min (60 atoms, 32 k-points) on 16 vCPUs, summing to 2.1 h.", "PBEsol+U single point, 2 runs (30 atoms, 24 k-points, spin-polarised): 26 to 27 s each on 4 vCPUs (AMD EPYC).", "PBEsol+U single point (30 atoms, 96 k-points, spin-polarised): 20 s on 16 vCPUs (AMD EPYC).", "PBEsol+U search for the lowest filling of the orbitals (30 atoms, 8 k-points, spin-polarised, light settings): 1.7 min on 4 vCPUs (AMD EPYC).", "PBEsol+U relaxation (30 atoms, 24 k-points, spin-polarised, 7 steps): 20 s on 16 vCPUs (AMD EPYC).", "PBEsol+U single point with band energies, 3 runs (30 atoms, 96 k-points, spin-polarised): from 22 s (bands at 21 k-points) to 56 s (bands at 73 k-points) on 16 vCPUs (AMD EPYC), summing to 1.7 min.", "PBEsol+U DFPT permittivity and Born charges with their ground state (30 atoms, 60 k-points, further k-points of its own for the field's response, spin-polarised): 1.8 min on 16 vCPUs (AMD EPYC).", "phonopy, phonon spectrum and thermal properties from given force constants (15 atoms): 5 s on 4 vCPUs (AMD EPYC).", "phonopy, phonon density of states from given force constants (15 atoms): 3 s on 4 vCPUs (AMD EPYC).", "phonopy, phonon dispersion from given force constants (15 atoms): 2 s on 4 vCPUs (AMD EPYC).", "Together these used 35 vCPU-hours."]}}